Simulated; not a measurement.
{"formula": "Mg3Ir4Al", "space_group": "P4/mmm", "property": "relaxed structure and formation energy", "method": {"name": "r²SCAN", "program": "our DFT code", "known_error": "On alloys and other crystals with few anions or none in our tests, it missed measured formation enthalpies by 0.05 eV per atom and volumes by 1.5% on average. Its competing phases and elements may have used any of our builds. Put on one zero, their energies agreed within 0.13 meV per atom in nine of ten, but about one magnetic run in fifty ended in another state."}, "notes": ["A learned potential took the relaxation's first steps, and DFT finished it. No distortion of lower symmetry was looked for, except any that an order of spins or orbitals brings, so the crystal may be unstable against one.", "The values with spin–orbit coupling rest on a further run, with no atom moved. All the others leave it out. In our tests on six compounds, our DFT code and VASP differed by 0.01 eV per atom on average in the coupling's effect on the formation energy.", "The hull is built from a list of measured and predicted phases of these elements, in the same method. Most of those were relaxed by a learned potential and then loosely by DFT, which in a few left the potential's cell as it was.", "In our tests the cohesive energies of 22 transition metals missed by 0.4 eV per atom on average, and a compound carries its elements' errors in proportion.", "The states at the Fermi level are averaged over about 0.1 eV.", "A label such as Mg1 counts that element's sites, in the structure's order.", "The formation energy is relative to hcp Mg, fcc Ir and fcc Al.", "Our list of phases has no other structure of this formula, so none was compared."], "values": {"formation_energy_eV_per_atom": -0.528, "energy_above_hull_meV_per_atom": 57, "cohesive_energy_eV_per_atom": 5.18, "band_gap_eV": 0.0, "states_at_fermi_level_per_eV_per_atom": 0.45, "unenhanced_sommerfeld_coefficient_mJ_per_K2_per_mol_of_atoms": 1.06, "density_g_per_cm3": 12.54, "volume_Å3_per_atom": 14.38, "magnetic_order": "none", "formation_energy_with_spin_orbit_eV_per_atom": -0.503, "band_gap_with_spin_orbit_eV": 0.0, "states_at_fermi_level_with_spin_orbit_per_eV_per_atom": 0.53, "dimensions_of_bonding": 3, "is_polar": false, "nearest_neighbours_Å": {"Ir–Al": 2.59, "Mg–Ir": 2.66}, "neighbours": {"Mg1": "8 Ir at 2.67 Å and 4 Mg at 3.04 Å", "Mg2": "8 Ir (4 at 2.66 and 4 at 2.70 Å), 4 Mg at 3.04 Å and 1 Al at 3.06 Å", "Ir1": "8 Mg (4 at 2.66 and 4 at 2.67 Å) and 4 Ir at 3.04 Å", "Ir2": "4 Al at 2.59 Å, 4 Mg at 2.70 Å and 5 Ir (1 at 2.87 and 4 at 3.04 Å)", "Al": "8 Ir at 2.59 Å, 4 Al at 3.04 Å and 2 Mg at 3.06 Å"}, "lowest_mixture_of_other_formulas": [{"formula": "MgIr", "space_group": "Cmce", "share_of_atoms": 0.625, "formation_energy_eV_per_atom": -0.401, "structure_is_from": "the Materials Project"}, {"formula": "MgIr3Al2", "space_group": "Cmmm", "share_of_atoms": 0.375, "formation_energy_eV_per_atom": -0.892, "structure_is_by_analogy": true}], "energy_above_that_mixture_meV_per_atom": 57}, "structure": {"cell": {"a": 3.04, "c": 12.444}, "sites": [["Mg", "1a", 0, 0, 0], ["Mg", "2g", 0, 0, 0.2538], ["Ir", "2h", 0.5, 0.5, 0.1279], ["Ir", "2h", 0.5, 0.5, 0.3846], ["Al", "1b", 0, 0, 0.5]], "relaxed_in": "r²SCAN", "before_relaxation": {"source": "a calculated one from the Alexandria database", "space_group": "P4/mmm", "cell": {"a": 3.065, "c": 12.604}, "sites": [["Mg", "1a", 0, 0, 0], ["Mg", "2g", 0, 0, 0.2547], ["Ir", "2h", 0.5, 0.5, 0.1285], ["Ir", "2h", 0.5, 0.5, 0.3852], ["Al", "1b", 0, 0, 0.5]]}}, "notes_on_the_results": {"notes": ["No lower state came from starting with parallel or opposed spins."]}, "run_times": {"relaxation_and_ground_state": ["The learned potential PET-MAD, first guess at the structure, which DFT may not use (8 atoms): 13 s on 4 vCPUs (Intel Xeon).", "Our DFT code, r²SCAN single point, 11 runs: from 6 s (8 atoms, 256 k-points, light settings) to 25 s (16 atoms, 128 k-points, spin-polarised, light settings) on 4 vCPUs (AMD EPYC), summing to 2.7 min.", "Our DFT code, r²SCAN relaxation (8 atoms, 324 k-points, 5 steps): 11 s on 4 vCPUs (AMD EPYC).", "Our DFT code, r²SCAN single point with band energies (8 atoms, 392 k-points, bands at 196 k-points): 13 s on 4 vCPUs (AMD EPYC).", "Our DFT code, r²SCAN single point with density of states (8 atoms, 200 k-points, 1,600-point k-mesh for the density of states): 18 s on 4 vCPUs (AMD EPYC).", "Our DFT code, r²SCAN+SOC single point with density of states (8 atoms, 200 k-points, 1,600-point k-mesh for the density of states): 16 s on 16 vCPUs (AMD EPYC).", "Together these used 19 vCPU-minutes."]}}